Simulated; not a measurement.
{"material": "amorphous InGaZnO₄", "defect": "Pb in place of In", "method": "These results are calculated by density functional theory, in the hybrid HSE06 unless a key names another functional. The film is modelled by 6 periodic cells, with no surface, which were chosen from 8 for a low energy and a wide gap. First the learned potential PET-MAD-S 1.6 quenched them from the melt at about 60 K/ps, with springs to keep hot anions from pairing. r²SCAN then aged each by keeping whichever of over 100 local disturbances lowered it, and r²SCAN+rVV10 relaxed it to zero stress. Plain r²SCAN then relaxed its atoms once more. Each site is a random In atom of a cell. The film only relaxes about the defect, and isn't melted or annealed with it, so an impurity that was there during growth may be bonded otherwise. Our plane-wave PAW DFT code relaxed each charge at fixed volume and spin, first in r²SCAN (500 eV) from distorted starts and from the neighbouring charges' structures, and then in HSE06 (450 eV) from the best of those, at the k-point (¼, ¼, ¼), with Γ too for the band edges. Spin–orbit coupling and zero-point motion are left out. Charged cells have Kumagai and Oba's correction, and vertical levels that of Gake et al., both in our own code, with the film's dielectric constants from perturbation theory in r²SCAN, at Γ in one to three of its cells.", "known_error": "In our tests, mostly on vacancies, H and main-group guests in oxides and nitrides, a site's thermodynamic level in HSE06 moved by 0.05 eV in VASP at the same structures (root mean square), by 0.2 in a cell four times as large, and by 0.2 with 60% more starts, which moved a mean of six sites by 0.1. Most hardly moved, and a few by 1 eV or more. Those starts moved HSE06's vertical levels by 0.4 eV, and formation energies in both HSE06 and r²SCAN by 0.2, apart from two sites in Si₃N₄. Where we compared them, HSE06's gaps of such cells lay from about 1.5 eV under measured ones (SiO₂ and AlN) to about 1 over (Nb₂O₅), so whether a level near an edge is in a real film's gap isn't settled.", "check_against_measurements": "In HSE06, eleven vertical levels in amorphous oxides were 0.9 eV from measured absorption, photoemission and detrapping energies (root mean square), which misses our bar of 0.6, though an absorption also has the attraction that these leave out. The error in a change was 1.2 eV, against 2.1 for predicting none. HSE06's thermodynamic levels in two silicate glasses failed against redox potentials in melts: under 80% of pairs were in order, and changes were worse than predicting none. A melt compensates each charge and these cells don't, and the errors follow the defect's charge, by about 1 eV for each unit.", "definitions": "A level is the Fermi level at which two relaxed charges are equal in energy, whatever barrier lies between them. A vertical level keeps the atoms of its first charge, and has no attraction between electron and hole. Each method's edges are its own highest filled and lowest empty levels of the same cell with nothing added. They can be tail states, and they and the film's own traps can lie on the miscoordinated atoms that a fast quench leaves. U is the level at which a charge gains an electron less that at which it loses one. It is given only at sites where every carrier is on or beside the defect, and the spin on the Pb changes in both steps with no bond between anions made or broken, so its mean needn't be the difference of the mean levels. A carrier counts as spread if under about half of it lies in a sphere of 15 atoms' volume. So small a cell can't hold a shallow, hydrogen-like state. A state with no unpaired electron is spin-restricted. Each method has its own state of each charge, which is the lowest that it found, except that one with a spread carrier has to be 0.7 eV lower to count, and one with a carrier trapped elsewhere 0.5 eV. Charges that weren't tried can be lower, as the film itself can trap further carriers. A bond is any contact within 0.45 Å of the covalent radii's sum that no third atom bridges at over 80°. Formation energies have the Fermi level at the method's own valence edge, and exchange atoms with fcc Pb and tetragonal In. They leave out what the glass itself gained, where undoing the defect shows a gain. If the Pb held all the change, its formal valence would be the charge plus 3. An atom's spin or share is that in its Voronoi cell.", "charges_tried": ["+1", "0", "−1"], "site": "4 of 6", "place_angstrom": [8.59, 1.51, 8.51], "bonds_of_the_In_that_was_there_in_r2scan": "O at 2.07, O at 2.11, O at 2.11, O at 2.12, O at 2.23 Å", "the_host_cells_atoms_by_number_of_bonds_in_r2scan": {"Ga": {"4": 9, "5": 5, "6": 1}, "In": {"5": 5, "6": 10}, "O": {"3": 24, "4": 36}, "Zn": {"4": 11, "5": 4}}, "structure_before_relaxing_made_from_the_r2scan_host": {"lattice_angstrom": [[10.903, -0.011, -0.027], [-0.012, 10.698, -0.102], [-0.027, -0.1, 10.955]], "positions_angstrom": {"Ga1": [5.69, 5.49, 4.15], "Ga2": [9.83, 1.01, 4.79], "Ga3": [9.52, 4.23, 11.1], "Ga4": [4.11, -0.54, 3.29], "Ga5": [3.78, 9.61, 0.17], "Ga6": [2.34, 6.7, 9.95], "Ga7": [9.78, 8.36, 5.24], "Ga8": [8.16, 7.44, -0.08], "Ga9": [10.02, 4.22, 5.88], "Ga10": [1.46, 1.82, 6.13], "Ga11": [1.55, 4.39, 7.52], "Ga12": [-0.01, 6.71, 0.47], "Ga13": [7.14, 2.9, 5.71], "Ga14": [5.01, 8.21, 5.47], "Ga15": [5.27, 1.11, 8.09], "In16": [2.72, 9.09, 8.07], "In17": [6.26, 4.55, 12.26], "In18": [7.21, 10.22, 10.59], "In19": [3.75, 6.66, 1.92], "In20": [1.58, 0.93, 1.96], "In21": [7.14, 10.53, 5.3], "In22": [9.68, 1.56, 0.81], "In23": [7.26, 4.57, 8.95], "In24": [11.16, 9.44, 10.3], "In25": [0.88, 8.36, 2.6], "In26": [9.12, 5.59, 3.28], "In27": [4.13, 5.8, 7.1], "In28": [4.2, 4.17, -1.23], "In29": [3.87, 2.98, 3.33], "O30": [9.85, 7.59, 10.16], "O31": [3.21, 2.49, 10.66], "O32": [10.76, 5.06, 7.33], "O33": [8.02, 0.63, 1.49], "O34": [9.54, 3.87, 1.92], "O35": [7.96, 1.67, 4.49], "O36": [6.08, 3.6, 10.45], "O37": [9.01, 0.54, 6.68], "O38": [3.69, 0.23, 8.37], "O39": [5.23, 7.38, 3.78], "O40": [9.3, 10.7, 9.89], "O41": [10.69, 9.85, 1.39], "O42": [1.63, 2.57, 7.81], "O43": [3.7, 7.79, 6.78], "O44": [4.45, 4.93, 2.85], "O45": [3.91, 9.66, 4.97], "O46": [2.21, 10.51, 0.02], "O47": [7.72, 8.63, 1.25], "O48": [5.56, 3.63, 4.93], "O49": [2.52, 4.99, 6.0], "O50": [9.61, 8.48, 7.1], "O51": [2.04, 9.99, 3.12], "O52": [8.32, 4.37, 5.25], "O53": [5.74, 2.71, 2.07], "O54": [2.07, 6.73, 3.03], "O55": [0.3, 5.04, -0.19], "O56": [-0.04, 4.95, 4.36], "O57": [3.71, 8.11, 9.82], "O58": [3.05, 5.4, 11.16], "O59": [10.59, 1.43, 3.07], "O60": [8.25, 6.23, 7.98], "O61": [0.65, 8.06, 4.85], "O62": [8.11, 5.48, 10.88], "O63": [6.79, 0.59, 8.94], "O64": [1.24, 7.59, 8.7], "O65": [5.65, 6.68, 0.85], "O66": [0.68, 2.01, 0.3], "O67": [3.73, 1.06, 2.41], "O68": [1.96, 3.17, 2.44], "O69": [5.79, 6.15, 5.9], "O70": [6.55, 8.85, 6.33], "O71": [7.79, 3.18, 7.49], "O72": [5.41, 5.67, 8.77], "O73": [10.7, 2.55, 5.58], "O74": [2.7, 5.26, 8.66], "O75": [1.02, 10.36, 8.58], "O76": [4.71, 2.93, 8.02], "O77": [8.9, 2.84, 10.13], "O78": [7.13, 5.43, 2.98], "O79": [0.73, 0.15, 5.84], "O80": [7.06, 8.27, 9.62], "O81": [9.15, 9.87, 4.26], "O82": [2.93, 2.13, 5.09], "O83": [6.08, 10.27, 3.39], "O84": [8.66, 7.05, 4.75], "O85": [10.09, 7.01, 2.05], "O86": [5.94, 1.32, 6.31], "O87": [4.17, 8.82, 1.79], "O88": [1.47, 7.77, 0.44], "O89": [5.23, 10.69, 0.02], "Zn90": [7.69, 8.19, 7.76], "Zn91": [10.29, 6.86, 8.16], "Zn92": [1.55, 6.1, 4.72], "Zn93": [0.2, 3.35, 3.21], "Zn94": [1.78, 3.77, 0.58], "Zn95": [10.51, 10.23, 7.29], "Zn96": [5.43, 7.18, 9.97], "Zn97": [4.33, 2.7, 6.2], "Zn98": [8.96, 9.74, 2.29], "Zn99": [1.98, 9.57, 5.04], "Zn100": [7.74, 6.07, 6.13], "Zn101": [6.83, 1.35, 2.84], "Zn102": [2.18, 1.23, 9.48], "Zn103": [4.72, 1.74, 0.7], "Zn104": [6.16, 8.3, 2.34], "Pb105": [8.59, 1.51, 8.51]}}, "gap_in_hse06_ev": 2.78, "gap_in_r2scan_ev": 1.63, "levels": [{"charges": "+1/0", "above_valence_edge_in_hse06_ev": 2.1, "below_conduction_edge_in_hse06_ev": 0.69, "above_valence_edge_in_r2scan_ev": 1.14}, {"charges": "0/−1", "above_valence_edge_in_hse06_ev": 1.92, "below_conduction_edge_in_hse06_ev": 0.86, "above_valence_edge_in_r2scan_ev": 1.13}, {"charges": "+1/−1", "above_valence_edge_in_hse06_ev": 2.01, "below_conduction_edge_in_hse06_ev": 0.77, "above_valence_edge_in_r2scan_ev": 1.13}], "vertical_levels": [{"from_charge": "+1", "to_charge": "0", "above_valence_edge_in_hse06_ev": 3.16, "below_conduction_edge_in_hse06_ev": -0.37, "notes_on_hse06": ["Here it lies within the conduction band."]}, {"from_charge": "0", "to_charge": "+1", "above_valence_edge_in_hse06_ev": 0.83, "below_conduction_edge_in_hse06_ev": 1.96}, {"from_charge": "0", "to_charge": "−1", "above_valence_edge_in_hse06_ev": 2.9, "below_conduction_edge_in_hse06_ev": -0.12, "notes_on_hse06": ["Here it lies within the conduction band."]}, {"from_charge": "−1", "to_charge": "0", "above_valence_edge_in_hse06_ev": 0.94, "below_conduction_edge_in_hse06_ev": 1.84}], "u_by_charge_in_hse06_ev": {"0": -0.17}, "states_in_hse06": [{"charge": "+1", "unpaired_electrons": 0, "lowest_of_the_charges_tried_at_fermi_levels": "below 2.01 eV", "formation_energy_in_r2scan_ev": 0.99, "correction_included_in_hse06_ev": 0.2, "bonds_of_the_added_Pb": "O at 2.07, O at 2.08, O at 2.11, O at 2.11, O at 2.18 Å", "unpaired_electrons_tried_in_either_method": [0], "starts": {"HSE06": 1, "r²SCAN": 12}, "largest_force_ev_per_angstrom": 0.028, "relaxed_positions_of_atoms_that_moved_over_0.15_angstrom": {"In22": [9.68, 1.64, 0.96]}}, {"charge": "0", "unpaired_electrons": 1, "carriers": "on or beside the defect", "formation_energy_in_r2scan_ev": 2.13, "bonds_of_the_added_Pb": "O at 2.16, O at 2.21, O at 2.23, O at 2.26, O at 2.37 Å", "atoms_with_most_spin": [{"atom": "Pb105", "spin": 0.3}, {"atom": "O37", "spin": 0.2, "from_the_added_atom_angstrom": 2.3, "bonds": "Zn at 2.00, Ga at 2.04, Pb at 2.26, In at 2.29 Å"}, {"atom": "O40", "spin": 0.14, "from_the_added_atom_angstrom": 2.4, "bonds": "In at 2.21, In at 2.23, In at 2.32, Pb at 2.37 Å"}, {"atom": "O77", "spin": 0.11, "from_the_added_atom_angstrom": 2.2, "bonds": "Ga at 1.80, In at 2.22, Pb at 2.23 Å"}], "unpaired_electrons_tried_in_either_method": [1], "starts": {"HSE06": 1, "r²SCAN": 11}, "largest_force_ev_per_angstrom": 0.016, "relaxed_positions_of_atoms_that_moved_over_0.15_angstrom": {"O37": [9.0, 0.43, 6.55], "O40": [9.33, 10.62, 10.02], "O77": [8.81, 2.81, 10.34], "Pb105": [8.8, 1.55, 8.5]}}, {"charge": "−1", "unpaired_electrons": 0, "carriers": "on or beside the defect", "lowest_of_the_charges_tried_at_fermi_levels": "above 2.01 eV", "formation_energy_in_r2scan_ev": 3.26, "correction_included_in_hse06_ev": 0.07, "bonds_of_the_added_Pb": "O at 2.29, O at 2.29, O at 2.33, O at 2.44 Å", "unpaired_electrons_tried_in_either_method": [0, 2], "starts": {"HSE06": 1, "r²SCAN": 19}, "largest_force_ev_per_angstrom": 0.017, "relaxed_positions_of_atoms_that_moved_over_0.15_angstrom": {"Ga3": [9.45, 4.2, 11.26], "In22": [9.7, 1.4, 0.82], "O34": [9.55, 3.99, 2.09], "O37": [9.0, 0.35, 6.4], "O40": [9.37, 10.5, 10.04], "O63": [7.0, 0.69, 8.89], "O71": [7.64, 3.26, 7.5], "O77": [8.73, 2.76, 10.49], "O81": [9.18, 9.79, 4.11], "Zn98": [8.98, 9.62, 2.2], "Pb105": [9.01, 1.7, 8.44]}}]}